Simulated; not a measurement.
{"formula": "SrCu2O2", "space_group": "I4_1/amd", "property": "core-level shift in X-ray photoemission", "of": {"line": "Sr 3d", "reference": "strontium, in space group 225"}, "method": {"name": "r²SCAN without spin–orbit coupling, with a core electron taken out of one atom in a supercell of 80 atoms, and the valence electrons relaxed (ΔSCF). Our own script subtracts the reference crystal's result", "program": "VASP 6.6.1, with our DFT code and pydefect 0.10.1 for a charged supercell's images", "known_error": "In our tests on 16 lines of oxides with a gap, 11 shifts were 0.4 to 1.5 eV above the measured ones, by 1.1 on average, and the others, which were Ti's and those of the narrow-gap Bi₂O₂Se, were up to 0.8 below them."}, "notes": ["The hole leaves the supercell charged. The screening part includes a correction of +0.35 eV for its periodic images, with the electrons' permittivity of 5.3 to 5.7 that our DFT code gives in r²SCAN.", "Counted from the valence band's top, as the known error's measurements of such crystals are too, a shift tells as much of that top as of the atom's charge. Counted from the Fermi level, as most spectra are, the line would lie higher by up to that top's real distance from the conduction band. The top is r²SCAN's, whose error differs between kinds of state, so a small shift between two crystals with unlike tops may be the functional's.", "A positive shift is a higher binding energy than the reference's. The initial-state part is from the level's depth in the ground state, and the screening part is positive where the hole is screened less well than in the reference. Satellites, vibrations and surfaces are left out.", "The level's depth is from the crystal's own cell, and the screening part from two runs of the supercell with the same settings, with the hole and without. There the hole's atom is a species of its own, and the others may have softer PAW files.", "The reference was calculated at its measured structure.", "The remaining notes are on the crystal's structure and ground state.", "r²SCAN binds monovalent Cu in oxides too weakly against divalent Cu and the metal, by about 0.1 eV for each Cu atom in our test against measurement. So it makes Cu₂O unstable against CuO and Cu, though the real one is stable.", "r²SCAN puts Cu's and Ag's filled d levels too high, so such a compound's gap is typically 0.8 to 1.5 eV too narrow, and can close."], "values": {"binding_energy_from_the_valence_band_top_eV": 132.82, "binding_energy_shift_eV": -1.38, "initial_state_part_eV": -2.69, "screening_part_eV": 1.31, "counted_from": "the valence band's top", "reference_counted_from": "the Fermi level"}, "structure": {"origin_choice": 2, "cell": {"a": 5.458, "c": 9.796}, "sites": [["Sr", "4a", 0, 0.75, 0.125], ["Cu", "8d", 0, 0, 0.5], ["O", "8e", 0, 0.25, 0.1251]], "relaxed_in": "r²SCAN", "starting_structure": "a calculated one from the Materials Project"}, "ground_state": {"method": "r²SCAN", "program": "our DFT code", "energy_above_hull_meV_per_atom": 29, "magnetic_order": "none"}, "run_times": {"this_property": ["Our DFT code, r²SCAN DFPT permittivity and Born charges with their ground state (10 atoms, 147 k-points, 256-point k-mesh for the field's response in a reduced basis): 4.3 min on 16 vCPUs (Intel Xeon).", "pydefect, image-charge correction: 2 s on 4 vCPUs (Intel Xeon).", "Its runs, timed or not, include those on its reference."]}}